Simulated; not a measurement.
{"formula": "PuNi2GeH", "space_group": "Cmcm", "property": "Bader charges", "method": {"name": "r²SCAN, with Bader's analysis of the density", "program": "our DFT code", "known_error": "In our tests on over 100 crystals, our DFT code's and VASP's mean charges of an element differed by 0.01 e in the median, and by about 0.3 e at most, in perchlorates, where our DFT code's match a calculation with all the electrons."}, "notes": ["A Bader charge is not an oxidation state: in a salt it's usually smaller, and in an alloy it also counts how the atoms share the space.", "Our own script averages the atoms' charges, and gives any maximum of the density on a bond between two like atoms of a non-metal or metalloid to those atoms.", "Electrons between the atoms, as in an electride, count as an atom's unless the density has a maximum there.", "The values leave out spin–orbit coupling.", "The remaining notes are on the crystal's structure and ground state.", "A partly filled 5f shell has several states in r²SCAN, and a calculation can end in one that is up to 0.1 eV per atom above the lowest, with another gap and another ranking of the magnetic orders. In our tests, r²SCAN's volumes for metals with moments on plutonium ran from 6% too small to 10% too large.", "The ground state's moments on plutonium are the spins alone, without the orbital moments that spin–orbit coupling brings. The real moments on plutonium, and their order, may be quite different, and in many such metals they vanish.", "DFT can miss strong correlation in the 5f bands of plutonium, so the real states at the Fermi level may be quite different.", "r²SCAN can give a metal moments that are too large, or that the real one lacks, and can choose the wrong order."], "caution": "The crystal's structure or ground state is in some doubt; see the notes after the results.", "structure": {"cell": {"a": 3.913, "b": 10.373, "c": 6.6}, "sites": [["Pu", "4c", 0, 0.4298, 0.25], ["Ni", "8f", 0, 0.1625, 0.0553], ["Ge", "4c", 0, 0.7135, 0.25], ["H", "4a", 0, 0, 0]], "relaxed_in": "r²SCAN", "starting_structure": "a calculated one from the Alexandria database"}, "values": {"mean_charges_e": {"Pu": 1.4, "Ni": -0.29, "Ge": -0.38, "H": -0.43}, "mean_basin_volumes_Å3": {"Pu": 19.9, "Ni": 13.1, "Ge": 15.6, "H": 5.3}}, "ground_state": {"method": "r²SCAN", "program": "our DFT code", "energy_above_hull_meV_per_atom": 11, "magnetic_order": "antiferromagnetic", "kind_of_order_is_decided_in_this_method": false}, "notes_on_the_results": {"notes": ["The remaining notes are on the crystal's structure and ground state.", "The magnetic order is undecided, since the lowest states are too close to rank with confidence.", "In its magnetic order, a distortion strains the crystal by up to 0.3%, which is averaged out in the structure that is given.", "Spin–orbit coupling takes the ground state's density of states at the Fermi level from 0.56 to 0.71 per eV per atom."]}, "run_times": {"this_property": ["Our DFT code, r²SCAN single point with Bader charges (20 atoms, 405 k-points, spin-polarised): 3.1 min on 16 vCPUs (Intel Xeon)."]}}